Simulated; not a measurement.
{"property": "core-level binding energies and their shifts (XPS)", "surface": "α-cristobalite SiO₂(101) with 4.9 single silanols per nm²", "species": "NMe3 (trimethylamine), adsorbed whole. No atom of it is within bonding distance of the surface. It accepts 1 hydrogen bond.", "structure_from": "r²SCAN+rVV10 in our DFT code relaxed it, after a search with a learned potential. It's the lowest structure found in which the adsorbate stays whole, and its reactions, which may lead lower, weren't searched for. In that functional it lies at -0.87 eV from the clean slab and the free adsorbate.", "series": ["Core levels after adsorption of ammonia and the methylamines on α-cristobalite SiO₂(101) with 4.9 single silanols per nm², changing the number of methyl groups", "Core levels after adsorption of NMe3 on hydroxylated crystalline oxides, changing the oxide", "Core levels after adsorption of NMe3 on hydroxylated SiO₂, changing its form and face", "Core levels after adsorption of NMe3 on the metals, nitrides and oxides that meet in selective deposition, changing the surface"], "slab": "The slab was cut from the bulk crystal, with two sheets of tetrahedra. Its lowest layers are held at the bulk's places, and their cut bonds are capped with H. Its top was annealed with the learned potential PET-MAD-S 1.6, and r²SCAN+rVV10 then chose among several forms. Here its cell has 64 O, 32 Si, 25 H, 3 C and N in all, on 1.63 nm², which makes 0.61 of the added species per nm².", "definition": "A binding energy is the energy that takes one electron out of that atom's core shell, with the other electrons relaxed and the nuclei held, as in the main line of an X-ray photoelectron spectrum (XPS). It counts from the clean face's vacuum level, with the substrate's own lines held where they are on the clean face, as spectra are aligned in practice. A measured spectrum counts from the sample's Fermi level, and so lies several eV lower, so it's the distances between the lines here, the substrate's included, that compare with one. A shift is this line less the other, so that a positive one is a higher binding energy. Its initial-state part is the change in the depth of the shell's Kohn–Sham level without a hole, and its final-state part is the rest, which is negative where the hole is better screened. Satellites, multiplets and vibrations are left out.", "method": "Plane-wave PAW DFT in VASP 6.6.1, in r²SCAN, HSE06 and PBEsol, all on that one structure, with a cutoff of 450 eV, real-space projectors, Gaussian smearing of 0.05 eV, the Γ point, and the Coulomb kernel cut off across the vacuum. The PAW files are O, Si_GW, H, C and N_GW. Each energy is the difference of two self-consistent total energies, with and without the hole (ΔSCF). The hole is spherical and has no spin, and the rest of the core is frozen. The runs have no spin. The electron leaves the slab. Our own classical correction turns the thin slab, with a hole in every cell, into a thick solid with one hole. It treats the hole as a charge in a layered dielectric (after Komsa and Pasquarello, Phys. Rev. Lett. 110, 095505, 2013), whose permittivity is the slab's own answer to a field in r²SCAN. With a hole the bands' fillings are held, with few or no empty bands, so VASP's warnings of too few bands and of their order are expected. The energy is minimised until a step gains under 3 meV, or for at most 16 steps (twice, if those still gain over 30), in PBEsol from the ground state's orbitals, and then in each other functional from the last one's. That aims at the state which grows out of the ground state, though where the hole pulls an empty level down, electrons can drift into it. Charges are Bader's, from critic2, and count the hole's own. They're only a rough guide to a shift, since a hole makes its atom's basin swell, and the border between two atoms of one element moves easily. So a species' gain of Bader electrons overstates what the hole draws from the slab, most of all where its atom is bonded to the surface. A bond here is a distance within about 0.4 Å of the sum of two covalent radii.", "scale": "The calculation gives only differences, so each functional is made to match one measured line of each element, which no shift depends on: N 1s at 405.52 eV in NH3 gas (as given by Jana and Herbert, 2023); C 1s at 290.84 eV in CH4 gas (as given by Wang and Chong, 2025); O 1s at 539.9 eV in H2O gas (as given by Ozaki et al., 2016); Si 2p3/2 at 107.1 eV in SiH4 gas (our estimate from the 107.3 eV that Ozaki et al., 2016 give for Si 2p, which we take for the doublet's centre).", "known_errors": "Our lab check was on OH, water and small molecules on oxides, half of them on TiO₂. r²SCAN missed 14 measured shifts between two lines of one element in one sample by 0.30 eV on average, or 11% of their mean size (HSE06 by 0.31 eV and PBEsol by 0.29 eV), and by 1.1 at most, and had the right sign in 14 of the 14 of 0.2 eV or more. It missed 4 distances between lines of unlike elements by 0.34 eV on average, or 0.16% (HSE06 by 0.26 eV and PBEsol by 0.53 eV), and by 0.5 at most. That met our own marks. It had no case like this one, with such a species on this sort of substrate, so these values' errors may be larger. On the molecules by which we chose the PAW files, r²SCAN's shifts differed on average from those of all-electron PySCF, whose whole core relaxes, by 0.04 eV for N (1%; 8 molecules; 0.02 eV in the final-state part alone), 0.05 eV for C (1%; 10 molecules; 0.03 eV in the final-state part alone), 0.03 eV for O (2%; 8 molecules; 0.05 eV in the final-state part alone) and 0.18 eV for Si (7%; 6 molecules; 0.11 eV in the final-state part alone). In tests on a few insulators and semiconductors, a line moved by 0.03 eV on average and 0.16 at most with the holes twice as far apart, at the same coverage (21 holes, in PBEsol); by 0.03 eV on average and 0.10 at most with a thicker slab (9 holes, in PBEsol); by 0.01 eV on average and 0.08 at most with a finer k-mesh (15 holes, in PBEsol); by 0.03 eV on average and 0.13 at most with a cutoff of 600 eV and exact projectors (9 holes, in r²SCAN). Between our thin slabs of one compound, the distance of the substrate's own lines from each other varies by up to about 0.4 eV (0.7 in SrTiO₃). No shift of a surface species from a free molecule was checked against measurements, and such a one also has the error of the face's vacuum level. The lines are for this coverage, and include the field of the species in the other cells. In three PBEsol tests outside metals, a quarter of the coverage moved a line by 0.14 to 0.37 eV, or 14 to 27% of the species' change to the vacuum level. A line also depends on its structure: bonds 0.02 Å shorter moved one molecule's Hf 4f by 0.22 eV.", "substrate": {"about": "Its own lines are of a hole on one atom near the clean slab's middle, which is only 4 Å under its outermost atoms, moved by their initial-state shifts to the mean of that element's atoms there.", "binding_energy_eV": {"Si 2p3/2": {"r²SCAN": 108.64, "HSE06": 108.69, "PBEsol": 108.4}, "O 1s": {"r²SCAN": 537.97, "HSE06": 537.95, "PBEsol": 537.94}}, "electronic_permittivity_in_the_slab's_middle_in_r²SCAN": 2.2, "change_of_the_vacuum_level_from_the_clean_face's_in_r²SCAN_eV": -0.52}, "lines": [{"line": "N 1s", "atom": "N1", "which_is": "N in NMe3 (which has no bond to the surface), bonded to 3 C", "atoms_like_it_with_itself": 1, "bond_lengths_ang": {"C": [1.46, 1.46, 1.47]}, "hydrogen_bonds": ["accepted from O, 1.54 Å from the H"], "height_over_the_clean_face's_outermost_heavy_atom_ang": 1.6, "binding_energy_eV": {"r²SCAN": 405.62, "HSE06": 405.64, "PBEsol": 405.75}, "shifts": [{"from": "free NMe3's N bonded to 3 C", "eV": {"r²SCAN": 0.86, "HSE06": 0.86, "PBEsol": 0.84}, "initial-state_part_in_r²SCAN_eV": 1.71, "final-state_part_in_r²SCAN_eV": -0.85}], "in_r²SCAN": {"bader_charge_without_and_with_the_hole_e": [-1.15, -1.15], "species'_gain_of_bader_electrons_with_the_hole": 0.11, "correction_for_the_hole's_images_already_included_eV": 2.25}}, {"line": "C 1s", "atom": "C2", "which_is": "C in NMe3 (which has no bond to the surface), bonded to 3 H and N", "atoms_like_it_with_itself": 3, "bond_lengths_ang": {"H": [1.09, 1.09, 1.1], "N": [1.46]}, "height_over_the_clean_face's_outermost_heavy_atom_ang": 1.8, "binding_energy_eV": {"r²SCAN": 291.6, "HSE06": 291.61, "PBEsol": 291.55}, "shifts": [{"from": "free NMe3's C bonded to 3 H and N", "eV": {"r²SCAN": 0.33, "HSE06": 0.33, "PBEsol": 0.27}, "initial-state_part_in_r²SCAN_eV": 1.03, "final-state_part_in_r²SCAN_eV": -0.7}], "in_r²SCAN": {"bader_charge_without_and_with_the_hole_e": [0.44, -0.77], "species'_gain_of_bader_electrons_with_the_hole": 0.06, "range_of_the_like_atoms'_initial-state_shifts_from_this_one_eV": [-0.11, 0.12], "correction_for_the_hole's_images_already_included_eV": 2.26}}], "agreement_of_the_functionals": {"shifts_whose_sign_they_agree_on": 2, "shifts_whose_sign_they_disagree_on": 0, "their_mean_span": "0.04 eV, or 7% of the shifts' mean size"}, "structure": {"about": "In Å, with z along the outward normal. The atoms with lines are numbered, and the rest of the species and the slab's nearest atoms follow.", "cell_ang": [[12.857, 0.0, 0.0], [-2.052, 12.692, 0.0], [0.0, 0.0, 22.0]], "atoms": ["N1 0.00 0.00 0.00", "C2 -1.16 0.86 0.22", "C 0.87 -0.02 1.17", "C -0.41 -1.36 -0.37", "H -0.83 1.88 0.43", "H -1.78 0.87 -0.67", "H -1.77 0.51 1.06", "H 1.75 -0.63 0.96", "H 0.36 -0.43 2.05", "H 1.20 1.00 1.40", "H -1.04 -1.32 -1.26", "H -0.98 -1.84 0.44", "H 0.47 -1.96 -0.58", "H 0.83 0.61 -1.15", "O 1.38 1.03 -1.93", "O -2.76 -0.29 -2.90", "O 0.93 -3.46 -2.90", "O -0.27 -0.15 -3.73", "O -1.60 2.05 -3.48", "H -1.22 4.11 -1.61", "O -1.66 -3.60 -3.35", "Si -1.73 0.49 -3.89", "H 1.34 3.35 -1.55", "O -4.29 -2.02 -1.56", "O 2.08 -1.11 -3.41", "Si -4.04 -1.29 -2.98", "O -2.15 4.11 -1.90", "Si 1.25 0.29 -3.36", "O -0.68 -5.16 -1.56", "H -4.16 -2.97 -1.53", "Si -0.34 -4.46 -2.99"]}, "run_times": ["the ground state of a slab in VASP, in PBEsol and then r²SCAN and then HSE06, with its answer to a field (125 atoms): 1,803 s on 16 vCPUs (AMD EPYC).", "a core hole of a slab in VASP, in PBEsol and then r²SCAN and then HSE06, 2 runs (125 atoms): 775 to 799 s each on 16 vCPUs (AMD EPYC)."]}